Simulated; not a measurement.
{"formula": "BiSbO4", "space_group": "C2/c", "property": "point defect", "of": {"defect": "Sb vacancy"}, "method": {"name": "r²SCAN supercell at one k-point, searched from several starting structures in PBEsol, corrected for its size, and set against HSE06's band edges", "program": "VASP 6.6.1, with our DFT code for the band edges and the permittivity, and pydefect 0.10.1 for the correction", "known_error": "This sort of defect wasn't checked systematically, but donors' levels deeper than 0.1 eV were 0.4 eV from measured ones on average, and anion vacancies' 0.6 eV; formation energies were 0.5 eV off for Schottky and Frenkel pairs, nearly all in halides, and a like calculation of neutral oxygen vacancies was 0.8 eV off."}, "notes": ["Charges from +3 to −5 were calculated, in a supercell of 60 atoms whose images lie 9.5 Å apart. There, at one mean-value k-point, away from Γ, VASP relaxed 78 defect structures with PBEsol, and then, with r²SCAN, the best at each charge that the defect held. A relaxation stops, often at its first step in the second functional, once it is predicted to gain under 4 meV more in the first or 8 meV in the second, and that gain is counted. One that runs out of steps may have up to 50 meV left. The size correction (after Kumagai and Oba) uses a static permittivity of 15 to 25 by axis.", "The remaining notes are on the crystal's structure and ground state.", "With spin–orbit coupling a gap in r²SCAN is usually too narrow, so it needn't be nearer the real one than the gap without."], "caution": "Some of these results are doubtful; see the notes after them.", "values": {"host_band_gap_eV": 4.29, "stable_charges": null, "transition_levels": [{"charges": "+3/+2", "above_valence_band_eV": 1.56, "below_conduction_band_eV": 2.74}, {"charges": "+2/+1", "above_valence_band_eV": null, "below_conduction_band_eV": null}, {"charges": "+1/-1", "above_valence_band_eV": null, "below_conduction_band_eV": null}, {"charges": "-1/-2", "above_valence_band_eV": null, "below_conduction_band_eV": null}, {"charges": "-2/-3", "above_valence_band_eV": 2.09, "below_conduction_band_eV": 2.21}, {"charges": "-3/-5", "above_valence_band_eV": 2.8, "below_conduction_band_eV": 1.49}], "formation_energy_with_fermi_level_at_valence_band_top_eV": {"+3": 3.16, "+2": 4.71, "+1": null, "0": 8.06, "-1": null, "-2": 11.02, "-3": 13.11, "-5": 18.71}, "formation_energy_with_fermi_level_in_mid_gap_eV": null, "growth_for_these_energies": {"favours_the_defect": "most", "chemical_potentials_from_elements_at_0_K_eV": {"Sb": -3.06}, "in_equilibrium_with": ["O₂ gas at 1000 K and 1 bar", "solid Bi₃SbO₇ from the Materials Project"]}, "opposite_growth": {"chemical_potentials_from_elements_at_0_K_eV": {"Sb": -0.17}, "in_equilibrium_with": ["elemental Bi", "solid Sb₂O₃ from the Materials Project"], "adds_to_formation_energy_eV": 2.9}, "unpaired_electrons": {"+3": 0, "+2": 1, "+1": 0, "-1": 0, "-2": 1, "-3": 0, "-5": 0}, "capture_of_a_carrier": {"charge_before": -2, "captures": "electron", "zero_phonon_line_eV": 2.21, "relaxation_energy_eV": 0.75, "mean_phonon_energy_meV": 80, "huang_rhys_factor": 9.3, "classical_barrier_to_nonradiative_capture_eV": 0.71, "emission_peak_if_radiative_eV": 1.46, "emission_width_at_300_K_eV": 0.6}}, "structure": {"cell": {"a": 12.056, "b": 4.917, "c": 5.507, "beta": 104.96}, "sites": [["Bi", "4e", 0, 0.2379, 0.25], ["Sb", "4c", 0.25, 0.25, 0], ["O", "8f", 0.0963, 0.0921, 0.9614], ["O", "8f", 0.1879, 0.4599, 0.6828]], "relaxed_in": "r²SCAN", "starting_structure": "a measured one from the Crystallography Open Database"}, "ground_state": {"method": "r²SCAN", "program": "our DFT code", "energy_above_hull_meV_per_atom": 0, "magnetic_order": "none"}, "notes_on_the_results": {"notes": ["Aligned by the mean electrostatic potential, HSE06's valence-band top lies 0.77 eV below r²SCAN's, and its conduction-band bottom 0.23 eV above r²SCAN's, whose gap is 3.29 eV with the supercell's settings. These values leave out spin–orbit coupling, which narrows the ground state's gap by 0.19 eV. Unless it is said below, a deep level stays put while those edges move, so its depth changes by that edge's shift.", "The level (−3/−5) takes more than one electron at once (negative U), and there the charge −4 lies 1.00 eV higher with its hole self-trapped (and its self-interaction taken out).", "At a charge of −5, its 6 nearest O (at first 1.97 to 2.00 Å away) move by up to 0.3 Å outwards. At a charge of −3, one Bi atom nearby moves 3.4 Å, into the empty site, and then has 5 O at 2.16 to 2.34 Å, and two O have formed a bond of 1.47 Å. At a charge of −2, with one unpaired electron and 61% of the atoms' spin on two O, one Bi atom nearby moves 3.4 Å, into the empty site, and then has 5 O at 2.11 to 2.40 Å, and two O have formed a bond of 1.36 Å. At a charge of +2, with one unpaired electron and 72% of the atoms' spin on two O, one O atom nearby moves 1.8 Å, and then has 2 O at 1.36 Å, and 5 atoms have between them formed 3 O–O bonds of 1.36 to 1.45 Å. At a charge of +3, one O atom nearby moves 1.7 Å, and then has 2 O at 1.42 to 1.49 Å, while one other O atom moves 1.7 Å, and 6 atoms have between them formed 4 O–O bonds of 1.42 to 1.49 Å.", "At a charge of −1 it or the atoms near it can rearrange, but the best such structure that was found misses being stable by 0.15 eV where it comes nearest: one O atom nearby moves 2.7 Å, into the empty site, and then has 1 O at 1.70 Å and 1 Sb at 2.05 Å, while one other O atom moves 1.8 Å, and two O have formed a bond of 1.35 Å.", "At a charge of −2 the defect can capture an electron from the conduction-band bottom, which frees 2.21 eV. The atoms then move, by 2.6 amu^½ Å in mass-weighted distance, and give 0.75 eV to phonons, so the emission peaks at 1.46 eV. Of that relaxation, 0.31 eV is the correction for the cell's size, mostly for the ions' polarisation beyond it. The motion and its forces are only those within the cell. By the forces that set off that motion, the phonons' mean energy is 80 meV, and so the Huang–Rhys factor is 9.3. That makes the band 0.58 eV wide at half its height in the cold, and 0.60 eV at 300 K. The two states' parabolas cross 0.71 eV up, which is the classical barrier to capture without light. Any error in HSE06's gap passes into these energies. Stiff modes rule the phonons' mean energy, so the Huang–Rhys factor is a lower bound. In our tests in GaN, this method's emission peaks were 0.15 to 0.9 eV too low.", "At a charge of −3 or above, the vacancy's holes can bond the anions around it in many ways. So further starting structures brought those anions together, or moved one towards the empty site. The most promising new structures, if any, were also relaxed in r²SCAN, and count where it finds them clearly lower. A still lower one isn't ruled out. At a charge of −5 the correction for the cell's size is 4.0 eV. It takes the charge as a point, and hasn't been tested here at so high a charge, so what rests on that state is less sure than usual.", "The closed shell at a charge of +1 came out unstable beside a stable open one, from whose structure it wasn't started. So a lower form or spin of it may have been missed, and its energy and levels aren't settled. The closed shell at a charge of −1 came out unstable beside a stable open one, from whose structure it wasn't started. So a lower form or spin of it may have been missed, and its energy and levels aren't settled. That charge may be the lowest in mid-gap, so the energy there isn't settled. With the Fermi level at the conduction-band bottom, Bi on Sb's site and a distant vacancy of Bi together cost 0.7 eV less, so there this vacancy may turn into such a pair.", "These numbers aren't settled, and are only for information. The charges that came out stable are +3, +2, −2, −3 and −5. With the Fermi level at the valence-band top, the formation energy came out at 6.47 eV at a charge of +1 and 9.59 eV at −1. Counted from the valence-band top, the runs put the level (+2/−2) at 1.58 eV. In mid-gap the formation energy came out at 6.67 eV.", "With the Fermi level at the valence-band top, the formation energy is 16.91 eV at a charge of −4. By these runs that charge is never stable.", "O₂ is taken as no richer than at 1000 K and 1 bar, and all else is at 0 K. With the Fermi level less than 0.55 eV below the conduction-band bottom its energy is below zero, so it would form until it had pushed the Fermi level back.", "The size correction reaches 4.0 eV, so the energy at a charge of −3 and −5 is less sure. Its structure at a charge of +1 isn't described here, and may differ by bonds that are broken or made. At a charge of −3 and −2 it has in effect become Bi on Sb's site beside a vacancy of Bi. No barrier to that change was calculated, so a plain vacancy may persist, with other levels. Only the nearest neighbours are listed, so longer bonds may be left out. In such a compound of Bi, HSE06's gap may be too wide as well as too narrow, and the levels' depths err with it. The edges' error also passes into the formation energies of charged states, and of those with a shallow or localised carrier.", "The remaining notes are on the crystal's structure and ground state.", "Without spin–orbit coupling, a wide gap in r²SCAN of an oxide of Bi is typically within about 10% of the measured edge of absorption."]}, "run_times": {"this_property": ["Our DFT code, r²SCAN single point (12 atoms, 60 k-points): 7 s on 4 vCPUs (AMD EPYC).", "Our DFT code, HSE06 single point with band energies (12 atoms, 48 k-points, bands at 1 k-point): 37 s on 16 vCPUs (AMD EPYC).", "Our DFT code, r²SCAN single point with band energies (12 atoms, 120 k-points, bands at 4 k-points): 11 s on 4 vCPUs (AMD EPYC).", "Our DFT code, r²SCAN DFPT Γ-point phonons, permittivity and Born charges with their ground state (12 atoms, 60 k-points, further k-points of its own for the field's response): 15 s on 16 vCPUs (AMD EPYC).", "pydefect, finite-size charge corrections, 103 runs: 1 to 4 s each on 4 vCPUs, summing to 3.8 min.", "Its runs, timed or not, include those on the perfect crystal, and any on an element, but not those behind its hull of competing phases."]}}